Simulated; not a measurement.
{"film": "amorphous La₂O₃", "guest": "Sb", "charge": "+3", "method": "Plane-wave PAW DFT in our DFT code, at Γ, in fixed periodic cells with one added atom of the guest. Many starts were proposed by a learned potential, and r²SCAN found every structure here, with a cutoff of 330 eV, coarse grids and a held total spin. Energies are single points at those structures, with a free spin and the program's search for lower electronic states, in r²SCAN, r²SCAN+rVV10 and PBEsol at 570 eV, and in HSE06 and DD-PBE0 at 510 eV. (The cutoffs are smooth, and the program's warnings quote their upper ends, 10% higher.) Another method may prefer another site, spin or path than r²SCAN's. DD-PBE0 is PBE0 with 1/ε∞ of exact exchange, here 0.24. A full shell with a wide gap was tested for a magnetic state only in r²SCAN. There is no spin–orbit coupling, and no thermal or zero-point term. A cell's highest filled and lowest empty Kohn–Sham levels are given where they lie at the guest, shifted for its images, which can put them outside the gap.", "cells": "The film is modelled by 6 periodic cells, with no surface, which were chosen from 9 for a low energy and a wide gap. First the learned potential PET-MAD-S 1.6 quenched them from the melt at a median rate of about 400 K/ps, with springs to keep hot anions from pairing. r²SCAN, in an earlier build of our DFT code, then aged each by keeping whichever of over 100 local disturbances lowered it, and r²SCAN+rVV10 relaxed it to zero stress. This record uses 1 of them. Cell 2 is left out, as its film partly crystallised during the searches. Cell 3 is left out, as its film partly crystallised during the searches.", "check_against_measurements": "This film and charge haven't been checked. In the method's main check, which it missed, singly charged ions' barriers in SiO₂ and As₂Se₃ were about a quarter too low. Six looser comparisons were from 56% too low to 31% too high, and four disputed or doubtful measurements were missed by factors of 2 to 9.", "known_errors": "Cells' barriers scatter by a median 21% of their mean. A missed chain leaves a barrier too high, and a missed site too low. Searched twice as hard from another seed, 11 barriers under 2.8 eV moved by a mean of 7% (37% at worst). Higher ones are usually too high: 11 moved by a mean of 12% (39% at worst), mostly downwards. The RPA, at r²SCAN's structures, differed from 113 full shells' barriers by a mean of 4%, and VASP's r²SCAN from 14 barriers by 1%. In cells four times as large, 9 barriers at charge +1 moved by a mean of 1.4%, and 3 other saddles weren't found again. Real films have rarer and deeper traps, and other defects, than a few small cells do.", "film_alone": {"atoms_in_a_cell": {"La": 42, "O": 63}, "density_g_per_cm3": 6.28, "r²SCAN_permittivity_at_Γ_as_a_median_of_three_cells": {"static": 26.45, "optical": 4.24}, "gap_at_Γ_eV": {"r²SCAN": 3.87, "r²SCAN+rVV10": 3.78, "PBEsol": 3.37, "HSE06": 4.91, "DD-PBE0": 5.56}}, "definitions": "A cell's barrier is the highest top on the lowest chain of hops found that takes the guest from its lowest site to a site at least 10 Å away, and counts from the lowest site. The search, in r²SCAN, pulled the guest from the low sites in many directions, ran elastic bands between some of them, converged the saddles that mattered, and relaxed to both sides of each. The other methods were run only at the first site and r²SCAN's one or two highest tops, so they can miss their own highest. It's that atom's own barrier, with no field and no other defect. The charge is the whole cell's, and the barrier has no correction for its images. The film's strain energy is that of its atoms as they stand, with the guest taken away, over the untouched film. Its lasting change compares the last site with the first, each emptied and relaxed. Two of the film's atoms count as bonded up to 0.33 Å over their covalent radii's sum, unless both are Si, Ge, B or P and they share two or more N, O or C neighbours. A bond is listed as broken or made only if their distance also changes by over 0.5 Å, and a metal's contacts with metals, Si or Ge aren't listed.", "this_charge's_mean_energy_over_the_stablest_at_mid-gap_eV": {"r²SCAN": 0.0, "HSE06": 0.0}, "methods_spread_percent_of_r²SCAN's": 11, "by_cell": {"cell 1": {"search": "109 pulls and 10 bands met 126 sites and 6 converged saddles, in 10,704 force calls, of which the last 5,546 gained little or nothing.", "r²SCAN": {"lowest_site": {"film's_bonds_changed": {"broken": {"La–O": 41}, "made": {"La–O": 48}}, "neighbours_Å": "O 2.01, O 2.01, O 2.05, O 2.15, La 3.65", "guest's_Bader_charge_e": 1.83, "cell's_moment_μB": 0, "highest_filled_level": {"over_the_film's_valence_edge_eV": -0.32, "share_on_the_guest": 0.21}, "film's_strain_energy_eV": 7.08, "atoms_within_3.6_Å_of_the_guest_xyz": "O 1.14 -1.07 1.26; O -1.01 1.56 0.77; O 1.60 1.28 0.02; O -1.50 -1.04 1.14; La 2.51 0.56 2.21; O -2.41 1.13 -2.25"}, "highest_top": {"distance_from_the_lowest_site_Å": 5.3, "film's_bonds_changed_since_then": {"broken": {"La–O": 29}, "made": {"La–O": 26}}, "neighbours_Å": "O 1.88, O 1.95, O 2.04, La 3.06", "guest's_Bader_charge_e": 1.76, "cell's_moment_μB": 0, "film's_strain_energy_eV": 11.93, "atoms_within_3.6_Å_of_the_guest_xyz": "O -1.34 0.98 -0.87; O -0.27 -1.91 -0.27; O -1.23 -0.27 1.60; O 2.32 1.63 -1.00; La 1.79 1.86 1.65; O 0.22 -0.84 -3.02; La 1.95 -2.72 -0.45; La -1.75 -2.01 -2.09; O -3.40 -0.86 -0.73; La -1.43 -2.94 1.51"}, "hops": [{"top_eV": 4.43, "top_is": "the highest point of a pull or a band, as no saddle converged", "neighbours_at_the_top_Å": "O 1.94, O 2.01, O 2.23, O 2.46, La 2.92", "next_site_eV": 0.05, "neighbours_there_Å": "O 1.97, O 1.97, O 2.03, O 2.29, La 3.57", "guest_moves_Å": 0.3, "film's_largest_move_Å": 0.9}, {"top_eV": 3.06, "top_is": "the highest point of a pull or a band, as no saddle converged", "neighbours_at_the_top_Å": "O 1.92, O 2.00, O 2.03, La 3.18, La 3.56", "next_site_eV": 0.15, "neighbours_there_Å": "O 1.97, O 1.98, O 2.08, O 2.21, La 3.48", "guest_moves_Å": 0.3, "film's_largest_move_Å": 1.1}, {"top_eV": 2.19, "neighbours_at_the_top_Å": "O 1.93, O 1.96, O 1.96, La 3.29, La 3.43", "next_site_eV": 0.81, "neighbours_there_Å": "O 1.95, O 1.97, O 2.11, O 2.28, La 3.04", "guest_moves_Å": 2.9, "film's_largest_move_Å": 2.6, "lesser_sites_passed": 4}, {"top_is": "the highest point of a pull or a band, as no saddle converged", "neighbours_at_the_top_Å": "O 1.88, O 1.95, O 2.04, La 3.06", "next_site_eV": 0.07, "neighbours_there_Å": "O 1.96, O 1.96, O 1.98, La 3.57", "guest_moves_Å": 5.9, "film's_largest_move_Å": 4.5, "lesser_sites_passed": 2}, {"top_eV": 2.45, "neighbours_at_the_top_Å": "O 1.92, O 1.97, O 1.98, La 3.33, La 3.42", "next_site_eV": 1.13, "neighbours_there_Å": "O 1.92, O 1.96, O 1.97", "guest_moves_Å": 2.1, "film's_largest_move_Å": 1.3, "lesser_sites_passed": 2}, {"top_eV": 3.68, "top_is": "the highest point of a pull or a band, as no saddle converged", "neighbours_at_the_top_Å": "O 1.94, O 1.98, O 2.02, La 3.23", "next_site_eV": 2.65, "neighbours_there_Å": "O 1.93, O 1.95, O 1.97, La 3.61", "guest_moves_Å": 0.9, "film's_largest_move_Å": 1.8, "lesser_sites_passed": 1}], "film's_bonds_changed_at_the_end": {"broken": {"La–O": 43}, "made": {"La–O": 38}}, "lasting_change_in_the_film_eV": 2.51}}}, "doubts": ["Some of these results are doubtful; see the notes after them."], "notes_on_the_results": {"doubts": ["The highest top in cell 1 is the highest point of a pull or a band, as no saddle converged, so it's rough, and more often too high than too low.", "In cell 1 the guest leaves the film damaged, so a lower way probably exists, which may be a collective one."]}, "run_times": ["further relaxations at one charge, in r²SCAN at the searches' cutoff, in our DFT code (106 atoms): 3,255 s on 8 vCPUs (AMD EPYC).", "a stretch of the search for hops, in r²SCAN at the searches' cutoff, in our DFT code, 5 runs (106 atoms): 3 to 10,237 s each on 16 vCPUs (AMD EPYC 9755, Intel Xeon 6975P-C).", "searches for saddles and their ends with a learned potential, and not DFT, 2 runs (106 atoms): 900 to 903 s each on one shared H100.", "single points in r²SCAN, with the search for lower states, in our DFT code, 4 runs (105 to 106 atoms): 314 to 796 s each on 8 vCPUs (AMD EPYC 9755, Intel Xeon 6975P-C).", "single points in r²SCAN, then r²SCAN+rVV10, then PBEsol, with the search for lower states, in our DFT code, 2 runs (106 atoms): 129 to 172 s each on 8 vCPUs (AMD EPYC 9755).", "single points in HSE06, then DD-PBE0, with the search for lower states, in our DFT code, 2 runs (106 atoms): 16 to 17 s each on one H100.", "relaxations of the film with the guest taken out, in r²SCAN at the searches' cutoff, in our DFT code (105 atoms): 1,289 s on 4 vCPUs (AMD EPYC 9755)."]}